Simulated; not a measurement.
{"formula": "Hf2Ti3Ge4", "space_group": "P2_1/c", "property": "plasma frequency and Fermi velocity", "method": {"name": "r²SCAN", "program": "The DFT code and BoltzTraP2 26.3.1", "known_error": "In our tests on 28 metals, its plasma frequencies missed the measured ones by 13% in the median and were mostly too high, most of all in the magnets Fe and FeSn, at 1.7 and 2.6 times the measured."}, "notes": ["BoltzTraP2 interpolated the bands from 1469 irreducible k-points. The sums over the Fermi surface are at 300 K, without spin–orbit coupling. The plasma frequency is Drude's, unscreened. All electrons are taken to have one mean free path λ, which isn't calculated. Correlations that make electrons heavier are left out."], "values": {"plasma_frequency_eV": 2.67, "rms_fermi_velocity_1e5_m_per_s": 2.75, "resistivity_times_mean_free_path_1e-16_ohm_m2": 20.0, "lowest_plasma_frequency_eV": 2.35, "highest_plasma_frequency_eV": 2.95, "resistivity_times_mean_free_path_along_best_axis_1e-16_ohm_m2": 16.7, "resistivity_times_mean_free_path_along_worst_axis_1e-16_ohm_m2": 24.8}, "structure": {"cell": {"a": 6.906, "b": 6.895, "c": 6.746, "beta": 109.99}, "sites": [["Hf", "4e", 0.312, 0.1723, 0.4426], ["Ti", "2a", 0, 0, 0], ["Ti", "4e", 0.2499, 0.6745, 0.2556], ["Ge", "4e", 0.009, 0.1324, 0.6365], ["Ge", "4e", 0.4192, 0.5367, 0.652]], "relaxed_in": "r²SCAN", "starting_structure": "a calculated one from the Alexandria database"}, "ground_state": {"method": "r²SCAN", "program": "dft", "energy_above_hull_meV_per_atom": 0, "magnetic_order": "none"}, "notes_on_the_results": {"notes": ["The plasma frequency is 2.95 eV at 11° from a, 2.68 along b and 2.35 at 11° from the normal to the ab plane, with a root mean square of 2.67. On their own k-mesh, these sums have 0.60 states per eV and atom at the Fermi level.", "The resistivity times λ is 16.7 × 10⁻¹⁶ Ω m² at 8° from a, 20.2 along b and 24.8 at 8° from the normal to the ab plane, with a harmonic mean of 20.0."]}, "run_times": {"this_property": ["r²SCAN single point with band energies, 8 runs (18 atoms, 150 k-points): from 29 s (bands at 320 k-points) to 69 s (bands at 532 k-points) on 16 vCPUs, summing to 6.0 min.", "BoltzTraP2, band interpolation and Boltzmann transport, 4 runs (18 atoms, 8 bands): from 3 s (75 irreducible k-points) to 10 s (1,469 irreducible k-points) on 4 vCPUs (Intel Xeon), summing to 19 s.", "Together these used 97 vCPU-minutes."]}}